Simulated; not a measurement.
{"formula": "Y3CoSn3", "space_group": "C2/m", "property": "relaxed structure and formation energy", "method": {"name": "r²SCAN", "program": "dft", "known_error": "On magnetic metals in our tests, it missed measured formation enthalpies by 0.08 eV per atom and volumes by 2% on average. Its competing phases and elements may have used any of our builds. Put on one zero, their energies agreed within 0.13 meV per atom in nine of ten, but about one magnetic run in fifty ended in another state."}, "notes": ["A learned potential took the relaxation's first steps, and DFT finished it. No distortion of lower symmetry was looked for, except any that an order of spins or orbitals brings, so the crystal may be unstable against one.", "The values with spin–orbit coupling rest on a further run, with no atom moved and the spins started along c. All the others leave it out.", "The hull is built from a list of measured and predicted phases of these elements, in the same method. Most of those were relaxed by a learned potential and then loosely by DFT, which in a few left the potential's cell as it was.", "In our tests the cohesive energies of 22 transition metals missed by 0.4 eV per atom on average, and a compound carries its elements' errors in proportion.", "The states at the Fermi level are averaged over about 0.1 eV.", "A label such as Y1 counts that element's sites, in the structure's order.", "The formation energy is relative to hcp Y (ferromagnetic in r²SCAN, unlike the real metal; the moments lower that metal by about 40 meV per Y atom), ferromagnetic fcc Co (lower in r²SCAN than its usual form) and grey Sn.", "Our list of phases has no other structure of this formula, so none was compared.", "r²SCAN puts the magnetic metals Cr, Fe and Co too low in energy beside many of their compounds, so one that has been made can seem unstable, most of all where that element is among its competing phases. In our tests, the formation energies of CoSb, Co₂P, Zr₂Co, HfCo₂, FeGe, FeSi and Cr₃Si lay about 0.1 to 0.2 eV per atom above measured ones, but those of Pt's alloys with Cr or Fe (CrPt₃, FePt, FePt₃ and Fe₃Pt) lay about as far below. r²SCAN puts grey tin, the reference for Sn, about 0.1 eV per atom too far below white tin, the metal (against the real difference in Mehl et al., arXiv:2010.07168). So a metal's formation energy can be about 0.1 eV too high for each Sn atom, as our fit to measured intermetallics also finds, with a wide scatter. That changes its energy above the hull only where elemental Sn is a competing phase.", "r²SCAN can give a metal moments that are too large, or that the real one lacks, and can choose the wrong order."], "structure": {"cell": {"a": 11.196, "b": 4.376, "c": 14.941, "beta": 108.82}, "sites": [["Y", "4i", 0.0248, 0, 0.3818], ["Y", "4i", 0.0992, 0, 0.9207], ["Y", "4i", 0.2396, 0, 0.2373], ["Co", "4i", 0.2658, 0, 0.6157], ["Sn", "4i", 0.3497, 0, 0.4597], ["Sn", "4i", 0.3726, 0, 0.923], ["Sn", "4i", 0.4761, 0, 0.7648]], "relaxed_in": "r²SCAN", "before_relaxation": {"source": "a calculated one from the Alexandria database", "space_group": "C2/m", "cell": {"a": 11.109, "b": 4.432, "c": 14.848, "beta": 109.58}, "sites": [["Y", "4i", 0.0211, 0, 0.3833], ["Y", "4i", 0.0961, 0, 0.9198], ["Y", "4i", 0.2414, 0, 0.2394], ["Co", "4i", 0.2558, 0, 0.6109], ["Sn", "4i", 0.3458, 0, 0.461], ["Sn", "4i", 0.3703, 0, 0.923], ["Sn", "4i", 0.4686, 0, 0.7593]]}}, "values": {"formation_energy_eV_per_atom": -0.675, "energy_above_hull_meV_per_atom": 56, "cohesive_energy_eV_per_atom": 4.51, "band_gap_eV": 0.0, "states_at_fermi_level_per_eV_per_atom": 0.56, "unenhanced_sommerfeld_coefficient_mJ_per_K2_per_mol_of_atoms": 1.32, "density_g_per_cm3": 6.54, "volume_Å3_per_atom": 24.75, "magnetic_order": "antiferromagnetic", "kind_of_order_is_decided_in_this_method": true, "net_moment_μB_per_formula_unit": 0.0, "formation_energy_with_spin_orbit_eV_per_atom": -0.677, "band_gap_with_spin_orbit_eV": 0.0, "states_at_fermi_level_with_spin_orbit_per_eV_per_atom": 0.56, "dimensions_of_bonding": 3, "is_polar": false, "nearest_neighbours_Å": {"Co–Sn": 2.61, "Sn–Sn": 2.95, "Y–Sn": 3.05, "Y–Co": 3.11}, "neighbours": {"Y1": "7 Sn at 3.09 to 3.44 Å, 3 Co (2 at 3.20 and 1 at 3.27 Å) and 4 Y (1 at 3.71, 1 at 3.75 and 2 at 3.90 Å) [1 more Co at 3.66 Å]", "Y2": "7 Sn at 3.05 to 3.36 Å", "Y3": "2 Co at 3.11 Å, 6 Sn (1 at 3.15, 3 at 3.19 and 2 at 3.25 Å) and 4 Y (1 at 3.71, 1 at 3.77 and 2 at 3.90 Å)", "Co": "4 Sn (2 at 2.61, 1 at 2.67 and 1 at 2.78 Å) and 5 Y (2 at 3.11, 2 at 3.20 and 1 at 3.27 Å)", "Sn1": "3 Co (2 at 2.61 and 1 at 2.78 Å), 6 Y at 3.15 to 3.44 Å and 1 Sn at 3.19 Å", "Sn2": "2 Sn at 2.95 and 3.03 Å and 7 Y at 3.05 to 3.36 Å", "Sn3": "1 Co at 2.67 Å, 1 Sn at 2.95 Å and 7 Y at 3.09 to 3.25 Å"}, "lowest_mixture_of_other_formulas": [{"formula": "YSn", "space_group": "Cmcm", "share_of_atoms": 0.857, "formation_energy_eV_per_atom": -0.853, "structure_is_by_analogy": true}, {"formula": "Co", "share_of_atoms": 0.143}], "energy_above_that_mixture_meV_per_atom": 56}, "run_times": {"relaxation_and_ground_state": ["The learned potential PET-OMat, first guess at the structure, which DFT may not use (14 atoms): 11 s on 4 vCPUs (AMD EPYC).", "r²SCAN single point (14 atoms, 36 k-points, spin-polarised): 32 s on 4 vCPUs (AMD EPYC).", "r²SCAN single point, 20 runs: from 9 s (14 atoms, 144 k-points, light settings) to 2.1 min (28 atoms, 144 k-points, spin-polarised) on 16 vCPUs (AMD EPYC), summing to 15 min.", "r²SCAN relaxation, 3 runs (spin-polarised): from 49 s (28 atoms, 60 k-points, 4 steps) to 94 s (28 atoms, 72 k-points, 6 steps) on 16 vCPUs (AMD EPYC), summing to 3.5 min.", "r²SCAN single point with band energies (28 atoms, 144 k-points, bands at 127 k-points, spin-polarised): 3.3 min on 16 vCPUs (AMD EPYC).", "r²SCAN single point with density of states (28 atoms, 30 k-points, 240-point k-mesh for the density of states, spin-polarised): 49 s on 16 vCPUs (AMD EPYC).", "r²SCAN+SOC single point with density of states (28 atoms, 30 k-points, 240-point k-mesh for the density of states): 3.4 min on 16 vCPUs (AMD EPYC).", "Together these used 7.0 vCPU-hours."]}}